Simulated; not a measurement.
{"formula": "KSb3O4Br2", "space_group": "Amm2", "property": "band gap", "method": {"name": "HSE06, without phonons or spin–orbit coupling, but for the values that name the coupling", "program": "dft", "known_error": "In our tests on 31 oxides and halides of Zn, Cd, Ga, In, Ge, Sn or Sb, HSE06's gap was nearly always narrower than the measured one, by 0.55 eV on average."}, "notes": ["HSE06's band edges were sought on its k-mesh, at points where the ground state's bands lie at or near their edges, and where its own levels pointed to a narrower gap. So a place that symmetry doesn't fix is usually taken from those bands, and is only rough.", "The change that spin–orbit coupling makes to the gap is from HSE06 made self-consistent with it.", "Coordinates of k are in the reciprocal axes of the conventional cell."], "structure": {"cell": {"a": 5.447, "b": 5.443, "c": 13.225}, "sites": [["K", "2a", 0, 0, 0], ["Sb", "2a", 0, 0, 0.284], ["Sb", "2b", 0.5, 0, 0.4389], ["Sb", "2b", 0.5, 0, 0.7815], ["O", "8f", 0.2633, 0.236, 0.3601], ["Br", "2a", 0, 0, 0.6387], ["Br", "2b", 0.5, 0, 0.1234]], "relaxed_in": "r²SCAN", "starting_structure": "a calculated one, made by putting other elements into a structure from the Materials Project or the Crystallography Open Database and relaxing it with the learned potential PET-OMat"}, "values": {"band_gap_eV": 2.68, "gap_type": "indirect", "valence_top_at": "near k = (0.5, 0.34, 1)", "conduction_bottom_at": "zone-boundary point k = (0, 0, 1)", "least_direct_gap_eV": 3.15, "least_direct_gap_at": "Γ", "band_gap_with_spin_orbit_eV": 2.61, "least_direct_gap_with_spin_orbit_eV": 3.1}, "ground_state": {"method": "r²SCAN", "program": "dft", "energy_above_hull_meV_per_atom": 54, "band_gap_eV": 2.17, "band_gap_with_spin_orbit_eV": 2.11, "magnetic_order": "none"}, "run_times": {"this_property": ["HSE06 single point with band energies, 2 runs (10 atoms): 13 s (3×3×3 k-mesh, bands at 2 k-points) and 28 s (75 k-points, bands at 8 k-points) on 16 vCPUs (Intel Xeon).", "HSE06+SOC single point with band energies (10 atoms, 3×3×3 k-mesh, bands at 2 k-points): 1.8 min on 16 vCPUs (Intel Xeon).", "Together these used 40 vCPU-minutes."]}}